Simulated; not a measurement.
{"formula": "MnNiAs6", "space_group": "C2/m", "property": "magnetic moments under pressure", "method": {"name": "r²SCAN, from cells of slightly less and more volume with the shape and atoms relaxed, at 0 K", "program": "dft", "known_error": "In our tests of r²SCAN on three strongly magnetic metals, the net moment's fall with pressure was within 12% of the measured one in two of them, but three times too small in YFe₂, and in 29 crystals whose d ln m/d ln V was 1 or more, another meta-GGA found no magnetic order in half, and typically differed by a factor of two in the rest."}, "notes": ["The remaining notes are on the crystal's structure and ground state.", "r²SCAN can give a metal moments that are too large, or that the real one lacks, and can choose the wrong order."], "structure": {"cell": {"a": 11.842, "b": 8.405, "c": 8.417, "beta": 134.63}, "sites": [["Mn", "4e", 0.25, 0.25, 0], ["Ni", "4f", 0.25, 0.25, 0.5], ["As", "4i", 0.1557, 0, 0.5067], ["As", "4i", 0.1498, 0, 0.7968], ["As", "8j", -0.0025, 0.352, 0.6508], ["As", "8j", 0.1478, 0.1534, 0.151]], "relaxed_in": "r²SCAN", "starting_structure": "a calculated one from the Alexandria database"}, "values": {"log_moment_slope_with_log_volume": 3.85, "hydrostatic_bulk_modulus_GPa": 59.0}, "ground_state": {"method": "r²SCAN", "program": "dft", "energy_above_hull_meV_per_atom": 30, "magnetic_order": "antiferromagnetic"}, "notes_on_the_results": {"notes": ["With 2% less and more volume (steps of 0.02 in ln V), and the shape and atoms relaxed, in the same magnetic order, the pressure changes by +1.24 and −1.12 GPa, which is a bulk modulus of 59.0 GPa. Each 1% of volume changes a by 0.32%, b by 0.32% and c by 0.36%, and the angles too.", "The integral of the spin density's size, which is 0.45 μB per atom, changes by −8.13% when squeezed and by +7.26% when stretched, so d ln m/d ln V is 3.85."]}, "run_times": {"this_property": ["r²SCAN relaxation in a fixed cell, 7 runs (16 atoms, 288 k-points, spin-polarised): from 2.0 min (5 steps) to 6.7 min (4 steps) on 16 vCPUs, summing to 27 min."]}}